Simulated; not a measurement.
{"subject": "A step of wet etching: the Si–C bond of Si(OH)₃–CH₂Cl, attacked in water by water, with 3 further water molecules", "context": "The cluster is a free molecule that stands for one site of a low-k film, as made or after a plasma, with no lattice to hold it. The etchant is met in rinses and every aqueous bath. Clusters and etchants are crossed systematically, so this needn't be a workable etch, and one step's rate isn't a film's etch rate.", "cluster_smiles": "O[Si:1](O)(O)[CH2:2]Cl", "etchant_smiles": "[OH2:3]", "numbered_atoms": "1 is the centre, 2 leaves it, and 3 or an atom like it attacks. Protons on N, O, S and halogens are free to move, so the names are of the starting forms.", "total_charge": 0, "method": {"search": "A learned potential (OrbMol-v2), with a correction for the solvent that we fitted to DFT, searched at random for the complexes, intermediates and saddles, with protons passing directly or by way of the other molecules. It kept only paths on which the named etchant breaks the named bond, though a water may bind the centre too, and which leave the cluster's other bonds whole. So an attack by another of the molecules, on another bond or on a capping group may be faster. Most of that search ran on a quicker network that we taught to copy the potential, which then refined the lowest. All structures are closed shells, so no path by way of radicals, or of the solid's own electrons and holes, was searched.", "structures_and_vibrations": "B3LYP-D4 in PySCF, in a C-PCM continuum of water with SMD's radii (but at least 2 Å for metals), then converged the lowest candidates, followed each saddle downhill to both its ends by relaxations in short steps, and gave the vibrations, by differences of its forces. Its basis is def2-SVP on H to F, and def2-TZVP on heavier atoms without the main groups' f functions, with diffuse functions on N, chalcogens and halogens. Every structure, vibration and energy here is from DFT or beyond. ", "energies": "Final energies are single points by PySCF, in the def2-TZVPD basis with density fitting, in SMD's continuum of water at 25 °C, with SMD18's radii for Br and I and at least 2 Å for each metal. Elements past Kr have def2's scalar-relativistic core potentials, and there is no other relativity, no spin–orbit coupling and no counterpoise correction. The second continuum is C-PCM, with 1.2 times the van der Waals radii (1.32 Å for H, and at least 2.4 Å for metals) and no surface tensions. The values in a vacuum are on the same structures. There most ions with two or more negative charges don't bind their last electrons, which only the basis holds in. CCSD(T) is a composite estimate of its basis limit in a vacuum, with ωB97M-V's solvation energy added: Hartree–Fock in quadruple zeta, MP2's correlation extrapolated from triple and quadruple zeta (both by PySCF), and Psi4's DLPNO-CCSD(T) less its local MP2 in triple zeta, with its normal cut-offs, but for a tight one on pairs and looser ones on triples. The bases are jun-cc-pV(n+d)Z for H, B to F and Al to Cl, cc-pwCVnZ for the d block, and aug-cc-pwCVnZ less its highest diffuse shell for the heavier p block, with core potentials from Cu on. The d block's outer cores and the heavier p block's d shells are correlated, and other cores are frozen. On 14 small reactions of ours, the local approximation was 0.014 eV (0.6% of their mean size) from canonical CCSD(T) on average, and at most 0.04 eV (3%), and bound every complex a little too weakly.", "charges_and_bond_orders": "Charges, Wiberg's bond orders (both in intrinsic atomic orbitals) and frontier levels are ωB97M-V's in SMD. Atoms are numbered by their lines in that point's own structure, and angles are in degrees.", "free_energies": "A free energy adds to each method's energy the zero-point and thermal terms of a rigid rotor and harmonic oscillator, with Grimme's free-rotor entropy for soft modes, at 1 mol/L. Each state is the lowest arrangement that was found for it, with no symmetry number or entropy of conformers, so values are for one bond. Changes of conformer and of hydrogen bonds, the moves of protons away from an intermediate's centre or within the reactants' and products' complexes, and a metal's uptake of water are all taken to be fast.", "barriers_and_rates": "The barrier is the largest rise in free energy along the path, from the separate reactants, their complex, or any intermediate that is reached before that rise's top. B3LYP-D4, with estimated thermal terms, judges which minima off the path are so reached. But where such a minimum seemed deep enough to raise the barrier, and its way in lay within about 30 kJ/mol of that top, ωB97M-V at 25 °C settles it for all methods. Every method's barrier is along the path that is lowest by ωB97M-V, which needn't be its own lowest. Rates are Eyring's, with no tunnelling or recrossing. The continuum is that of pure water at 25 °C at every temperature, which is a rough stand-in for a hot or concentrated bath, and its own entropy is counted in the energy. Bringing molecules together costs a gas's entropy here, so a barrier from the separate reactants probably grows too fast with temperature, by roughly 15 kJ/mol in 100 K, and these rates give no reliable activation energy."}, "known_errors": "These calculations missed their check against measurements, in every method. On 31 measured rates of molecules in water, ωB97M-V's barriers are 13 kJ/mol (17%) off on average, which is over a hundredfold in rate. It orders 49 of 53 clearly different pairs of molecules' rates rightly, but its differences are about as far off as the measured ones are large. Against 19 etch rates of Si, Ge and their compounds, each taken as one site's barrier, it's 27 kJ/mol (30%) off, and orders only 16 of 21 clear pairs rightly, so it doesn't predict selectivities. Its 22 activation energies are 30 kJ/mol (51%) too low on average. No molecule tested an oxidation, fluoride's attack on Si, or any bond of Si or Ge but Si–O, and nothing tested HfO₂, ZrO₂, a low-k film or any III–V compound but AlN. In our own tests, three new searches in place of the one, with an earlier and less thorough way of following them up, moved 102 barriers by 4 kJ/mol (6%) on average, 13 of them by over 10, and by at most 26. Converging and vibrating the structures again in a triple-zeta basis on every atom moved 21 smaller cases' barriers by 1.2 kJ/mol (1.4%) on average, and by at most 4. The forces leave out the grid's response. Adding it, on a finer grid, moved 34 structures' free energies by 0.3 kJ/mol on average (0.4% of a typical barrier), and by at most 3.", "separate_reactants": {"about": "The zero of every level is the cluster alone at 1 mol/L, and the etchant together with its waters at 13.8 mol/L, which is pure water's 55.3 shared among such clusters, each in the continuum.", "cluster": {"centre": "Si2", "centre's_charge": 1.87, "centre's_neighbours": [{"atoms": "Si2–C5", "group": "CH₂(Cl), which leaves", "length_ang": 1.867, "bond_order": 0.73, "charge": -0.72}, {"atoms": "Si2–O1", "group": "OH", "length_ang": 1.639, "bond_order": 0.75, "charge": -0.91, "hydrogen_bonds_accepted": 0, "angle_from_the_leaving_atom": 111}, {"atoms": "Si2–O3", "group": "OH", "length_ang": 1.641, "bond_order": 0.75, "charge": -0.91, "hydrogen_bonds_accepted": 0, "angle_from_the_leaving_atom": 112}, {"atoms": "Si2–O4", "group": "OH", "length_ang": 1.636, "bond_order": 0.77, "charge": -0.91, "hydrogen_bonds_accepted": 0, "angle_from_the_leaving_atom": 106}], "highest_filled_eV": -10.399, "lowest_empty_eV": 0.659}, "etchant_with_its_waters": {"molecules": "4 H₂O", "highest_filled_eV": -11.552}}, "mechanism": "associative: the centre takes a new group, and the bond breaks afterwards", "lowest_path_found": [{"point": "the reactants' complex", "molecules": "SiCH₅O₃Cl + 4 H₂O", "free_energy_at_25_C_kJ_per_mol": {"ωB97M-V": 7.5, "PBE0-D3(BJ)": 5.2, "r²SCAN-D4": 4.0, "LC-ωPBE-D3(BJ)": 9.3, "CCSD(T)": 8.5, "ωB97M-V in C-PCM": 8.1}, "energy_without_thermal_terms_by_ωB97M-V_kJ_per_mol": -40.6, "centre": "Si2", "centre's_charge": 1.83, "centre's_neighbours": [{"atoms": "Si2–C5", "group": "CH₂(Cl), which leaves", "length_ang": 1.873, "bond_order": 0.73, "charge": -0.7}, {"atoms": "Si2–O1", "group": "OH", "length_ang": 1.639, "bond_order": 0.77, "charge": -0.94, "hydrogen_bonds_accepted": 0, "angle_from_the_leaving_atom": 108}, {"atoms": "Si2–O3", "group": "OH", "length_ang": 1.633, "bond_order": 0.78, "charge": -0.94, "hydrogen_bonds_accepted": 0, "angle_from_the_leaving_atom": 105}, {"atoms": "Si2–O4", "group": "OH", "length_ang": 1.641, "bond_order": 0.76, "charge": -0.94, "hydrogen_bonds_accepted": 0, "angle_from_the_leaving_atom": 112}]}, {"point": "saddle 1", "what": "Between the two ends of its descents, Si2–O8 forms.", "unstable_mode_per_cm": "122i", "that_mode_mostly_changes": ["Si2–O8"], "free_energy_at_25_C_kJ_per_mol": {"ωB97M-V": 53.1, "PBE0-D3(BJ)": 58.1, "r²SCAN-D4": 53.7, "LC-ωPBE-D3(BJ)": 57.8, "CCSD(T)": 56.8, "ωB97M-V in C-PCM": 55.3}, "energy_without_thermal_terms_by_ωB97M-V_kJ_per_mol": 5.6, "note": "By ωB97M-V, with the thermal terms, it lies under a neighbouring minimum, and so is no barrier from that side.", "centre": "Si2", "centre's_charge": 1.8, "centre's_neighbours": [{"atoms": "Si2–C5", "group": "CH₂(Cl), which leaves", "length_ang": 1.887, "bond_order": 0.74, "charge": -0.69}, {"atoms": "Si2–O1", "group": "OH", "length_ang": 1.657, "bond_order": 0.74, "charge": -0.91, "hydrogen_bonds_accepted": 0, "angle_from_the_leaving_atom": 119}, {"atoms": "Si2–O3", "group": "OH", "length_ang": 1.687, "bond_order": 0.69, "charge": -0.93, "hydrogen_bonds_accepted": 0, "angle_from_the_leaving_atom": 105}, {"atoms": "Si2–O4", "group": "OH", "length_ang": 1.671, "bond_order": 0.7, "charge": -0.88, "hydrogen_bonds_accepted": 1, "angle_from_the_leaving_atom": 113}, {"atoms": "Si2–O8", "group": "OH₂", "length_ang": 2.3, "bond_order": 0.2, "charge": -0.76, "hydrogen_bonds_accepted": 0, "angle_from_the_leaving_atom": 79}]}, {"point": "intermediate 1", "what": "an adduct", "molecules": "SiCH₇O₄Cl + 3 H₂O", "free_energy_at_25_C_kJ_per_mol": {"ωB97M-V": 54.7, "PBE0-D3(BJ)": 58.3, "r²SCAN-D4": 51.7, "LC-ωPBE-D3(BJ)": 59.7, "CCSD(T)": 57.3, "ωB97M-V in C-PCM": 56.4}, "energy_without_thermal_terms_by_ωB97M-V_kJ_per_mol": -2.8, "centre": "Si2", "centre's_charge": 1.79, "centre's_neighbours": [{"atoms": "Si2–C5", "group": "CH₂(Cl), which leaves", "length_ang": 1.9, "bond_order": 0.72, "charge": -0.69}, {"atoms": "Si2–O1", "group": "OH", "length_ang": 1.714, "bond_order": 0.65, "charge": -0.95, "hydrogen_bonds_accepted": 0, "angle_from_the_leaving_atom": 101}, {"atoms": "Si2–O3", "group": "OH", "length_ang": 1.684, "bond_order": 0.68, "charge": -0.88, "hydrogen_bonds_accepted": 1, "angle_from_the_leaving_atom": 115}, {"atoms": "Si2–O4", "group": "OH", "length_ang": 1.67, "bond_order": 0.72, "charge": -0.92, "hydrogen_bonds_accepted": 0, "angle_from_the_leaving_atom": 122}, {"atoms": "Si2–O8", "group": "OH₂", "length_ang": 2.03, "bond_order": 0.32, "charge": -0.72, "hydrogen_bonds_accepted": 0, "angle_from_the_leaving_atom": 82}], "imaginary_modes_counted_as_real_per_cm": ["9i"]}, {"point": "saddle 2", "what": "Between the two ends of its descents, Si2–C5 breaks, H12 moves from O3 to C5 and H16 moves from O7 to O9.", "unstable_mode_per_cm": "314i", "that_mode_mostly_changes": ["C5–H12", "Si2–C5"], "free_energy_at_25_C_kJ_per_mol": {"ωB97M-V": 170.8, "PBE0-D3(BJ)": 165.0, "r²SCAN-D4": 155.4, "LC-ωPBE-D3(BJ)": 183.9, "CCSD(T)": 180.3, "ωB97M-V in C-PCM": 173.4}, "energy_without_thermal_terms_by_ωB97M-V_kJ_per_mol": 117.0, "centre": "Si2", "centre's_charge": 1.9, "centre's_neighbours": [{"atoms": "Si2–C5", "group": "CH₂(Cl), which leaves", "length_ang": 2.829, "bond_order": 0.15, "charge": -0.79}, {"atoms": "Si2–O1", "group": "OH", "length_ang": 1.649, "bond_order": 0.72, "charge": -0.88, "hydrogen_bonds_accepted": 1, "angle_from_the_leaving_atom": 83}, {"atoms": "Si2–O3", "group": "OH", "length_ang": 1.654, "bond_order": 0.71, "charge": -0.92, "hydrogen_bonds_accepted": 1, "angle_from_the_leaving_atom": 71}, {"atoms": "Si2–O4", "group": "OH", "length_ang": 1.642, "bond_order": 0.75, "charge": -0.91, "hydrogen_bonds_accepted": 0, "angle_from_the_leaving_atom": 82}, {"atoms": "Si2–O7", "group": "OH", "length_ang": 1.676, "bond_order": 0.66, "charge": -0.87, "hydrogen_bonds_accepted": 1, "angle_from_the_leaving_atom": 175}], "other_changing_bonds": [{"atoms": "C5–H12", "length_ang": 1.901, "bond_order": 0.12}]}, {"point": "the products' complex", "molecules": "SiH₄O₄ + CH₃Cl + 3 H₂O", "free_energy_at_25_C_kJ_per_mol": {"ωB97M-V": -86.4, "PBE0-D3(BJ)": -83.7, "r²SCAN-D4": -92.9, "LC-ωPBE-D3(BJ)": -81.5, "CCSD(T)": -86.7, "ωB97M-V in C-PCM": -87.7}, "energy_without_thermal_terms_by_ωB97M-V_kJ_per_mol": -132.2, "centre": "Si2", "centre's_charge": 1.94, "centre's_neighbours": [{"atoms": "Si2–C5", "group": "CH₃(Cl), which leaves", "length_ang": 4.338, "bond_order": 0, "charge": -0.43}, {"atoms": "Si2–O1", "group": "OH", "length_ang": 1.625, "bond_order": 0.78, "charge": -0.95, "hydrogen_bonds_accepted": 0}, {"atoms": "Si2–O3", "group": "OH", "length_ang": 1.636, "bond_order": 0.75, "charge": -0.92, "hydrogen_bonds_accepted": 0}, {"atoms": "Si2–O4", "group": "OH", "length_ang": 1.657, "bond_order": 0.7, "charge": -0.9, "hydrogen_bonds_accepted": 1}, {"atoms": "Si2–O9", "group": "OH", "length_ang": 1.628, "bond_order": 0.77, "charge": -0.94, "hydrogen_bonds_accepted": 0}]}], "barrier": {"at_25_C_kJ_per_mol": {"ωB97M-V": 170.8, "PBE0-D3(BJ)": 165.0, "r²SCAN-D4": 155.4, "LC-ωPBE-D3(BJ)": 183.9, "CCSD(T)": 180.3, "ωB97M-V in C-PCM": 173.4}, "range_over_the_methods_kJ_per_mol": 28.5, "that_range_as_percent_of_ωB97M-V's_barrier": 17, "by_ωB97M-V_it_runs": "from the separate reactants to saddle 2", "its_parts_by_ωB97M-V_kJ_per_mol": {"energy_in_a_vacuum": 112.7, "the_continuum": 4.3, "zero_point_energy": 6.1, "thermal_enthalpy": -4.5, "minus_T_times_entropy": 52.2}, "the_same_rise_by_the_structures'_B3LYP-D4_kJ_per_mol": 173.8}, "rates": [{"celsius": 25, "barrier_by_ωB97M-V_kJ_per_mol": 170.8, "log10_of_the_rate_per_second_in_pure_water": {"ωB97M-V": -17.1, "PBE0-D3(BJ)": -16.1, "r²SCAN-D4": -14.4, "LC-ωPBE-D3(BJ)": -19.4, "CCSD(T)": -18.8, "ωB97M-V in C-PCM": -17.6}}, {"celsius": 80, "barrier_by_ωB97M-V_kJ_per_mol": 180.9, "log10_of_the_rate_per_second_in_pure_water": {"ωB97M-V": -13.9, "PBE0-D3(BJ)": -13.0, "r²SCAN-D4": -11.6, "LC-ωPBE-D3(BJ)": -15.8, "CCSD(T)": -15.3, "ωB97M-V in C-PCM": -14.3}}, {"celsius": 160, "barrier_by_ωB97M-V_kJ_per_mol": 195.8, "log10_of_the_rate_per_second_in_pure_water": {"ωB97M-V": -10.7, "PBE0-D3(BJ)": -10.0, "r²SCAN-D4": -8.8, "LC-ωPBE-D3(BJ)": -12.2, "CCSD(T)": -11.8, "ωB97M-V in C-PCM": -11.0}}], "another_path": {"mechanism": "associative: the centre takes a new group, and the bond breaks afterwards", "points": ["the reactants' complex", {"point": "saddle 3", "what": "Between the two ends of its descents, Si2–O7 forms, H16 moves from O7 to O9 and H21 moves from O9 to O10.", "unstable_mode_per_cm": "671i", "that_mode_mostly_changes": ["O10–H21", "O9–H21"], "free_energy_at_25_C_kJ_per_mol": {"ωB97M-V": 90.3, "PBE0-D3(BJ)": 83.1, "r²SCAN-D4": 71.4, "LC-ωPBE-D3(BJ)": 89.5, "CCSD(T)": 98.1, "ωB97M-V in C-PCM": 94.3}, "energy_without_thermal_terms_by_ωB97M-V_kJ_per_mol": 33.3, "note": "By ωB97M-V, with the thermal terms, it lies under a neighbouring minimum, and so is no barrier from that side.", "centre": "Si2", "centre's_charge": 1.78, "centre's_neighbours": [{"atoms": "Si2–C5", "group": "CH₂(Cl), which leaves", "length_ang": 1.959, "bond_order": 0.65, "charge": -0.69}, {"atoms": "Si2–O1", "group": "OH", "length_ang": 1.714, "bond_order": 0.64, "charge": -0.89, "hydrogen_bonds_accepted": 1, "angle_from_the_leaving_atom": 94}, {"atoms": "Si2–O3", "group": "OH", "length_ang": 1.714, "bond_order": 0.64, "charge": -0.88, "hydrogen_bonds_accepted": 1, "angle_from_the_leaving_atom": 94}, {"atoms": "Si2–O4", "group": "OH", "length_ang": 1.695, "bond_order": 0.69, "charge": -0.92, "hydrogen_bonds_accepted": 0, "angle_from_the_leaving_atom": 87}, {"atoms": "Si2–O7", "group": "OH", "length_ang": 1.805, "bond_order": 0.52, "charge": -0.86, "hydrogen_bonds_accepted": 1, "angle_from_the_leaving_atom": 178}], "other_changing_bonds": [{"atoms": "O7–H16", "length_ang": 1.462, "bond_order": 0.23}, {"atoms": "O9–H16", "length_ang": 1.051, "bond_order": 0.61}, {"atoms": "O9–H21", "length_ang": 1.192, "bond_order": 0.44}, {"atoms": "O10–H21", "length_ang": 1.23, "bond_order": 0.4}]}, {"point": "intermediate 2", "what": "an adduct", "molecules": "SiCH₆O₄Cl⁻ + H₃O⁺ + 2 H₂O", "free_energy_at_25_C_kJ_per_mol": {"ωB97M-V": 92.3, "PBE0-D3(BJ)": 87.8, "r²SCAN-D4": 77.7, "LC-ωPBE-D3(BJ)": 93.6, "CCSD(T)": 98.2, "ωB97M-V in C-PCM": 96.2}, "energy_without_thermal_terms_by_ωB97M-V_kJ_per_mol": 26.5, "centre": "Si2", "centre's_charge": 1.78, "centre's_neighbours": [{"atoms": "Si2–C5", "group": "CH₂(Cl), which leaves", "length_ang": 1.96, "bond_order": 0.65, "charge": -0.69}, {"atoms": "Si2–O1", "group": "OH", "length_ang": 1.717, "bond_order": 0.64, "charge": -0.88, "hydrogen_bonds_accepted": 1, "angle_from_the_leaving_atom": 94}, {"atoms": "Si2–O3", "group": "OH", "length_ang": 1.729, "bond_order": 0.61, "charge": -0.85, "hydrogen_bonds_accepted": 1, "angle_from_the_leaving_atom": 93}, {"atoms": "Si2–O4", "group": "OH", "length_ang": 1.697, "bond_order": 0.69, "charge": -0.92, "hydrogen_bonds_accepted": 0, "angle_from_the_leaving_atom": 87}, {"atoms": "Si2–O7", "group": "OH", "length_ang": 1.779, "bond_order": 0.55, "charge": -0.89, "hydrogen_bonds_accepted": 1, "angle_from_the_leaving_atom": 178}]}, {"point": "saddle 4", "what": "Between the two ends of its descents, Si2–C5 breaks, H12 moves from O3 to C5 and H23 moves from O10 to O3.", "unstable_mode_per_cm": "311i", "that_mode_mostly_changes": ["C5–H12", "Si2–C5"], "free_energy_at_25_C_kJ_per_mol": {"ωB97M-V": 173.0, "PBE0-D3(BJ)": 167.3, "r²SCAN-D4": 157.8, "LC-ωPBE-D3(BJ)": 185.7, "CCSD(T)": 182.3, "ωB97M-V in C-PCM": 176.2}, "energy_without_thermal_terms_by_ωB97M-V_kJ_per_mol": 117.5, "centre": "Si2", "centre's_charge": 1.9, "centre's_neighbours": [{"atoms": "Si2–C5", "group": "CH₂(Cl), which leaves", "length_ang": 2.803, "bond_order": 0.17, "charge": -0.79}, {"atoms": "Si2–O1", "group": "OH", "length_ang": 1.653, "bond_order": 0.72, "charge": -0.89, "hydrogen_bonds_accepted": 1, "angle_from_the_leaving_atom": 83}, {"atoms": "Si2–O3", "group": "OH", "length_ang": 1.664, "bond_order": 0.68, "charge": -0.89, "hydrogen_bonds_accepted": 1, "angle_from_the_leaving_atom": 72}, {"atoms": "Si2–O4", "group": "OH", "length_ang": 1.643, "bond_order": 0.76, "charge": -0.9, "hydrogen_bonds_accepted": 0, "angle_from_the_leaving_atom": 81}, {"atoms": "Si2–O7", "group": "OH", "length_ang": 1.665, "bond_order": 0.69, "charge": -0.89, "hydrogen_bonds_accepted": 1, "angle_from_the_leaving_atom": 171}], "other_changing_bonds": [{"atoms": "C5–H12", "length_ang": 1.912, "bond_order": 0.12}]}, "the products' complex"], "barrier_at_25_C_kJ_per_mol": {"ωB97M-V": 173.0, "PBE0-D3(BJ)": 167.3, "r²SCAN-D4": 157.8, "LC-ωPBE-D3(BJ)": 185.7, "CCSD(T)": 182.3, "ωB97M-V in C-PCM": 176.2}}, "net_reaction": {"about": "That bond's reaction with the neutral reagent, between separate molecules in the continuum with no explicit water, each at 1 mol/L but for water, which is pure. Against eight measured equilibria, ωB97M-V's net reactions are 28 kJ/mol (109%) too favourable for the four in which HF replaces a borate's OH, and 6 (47%) off on average for the rest.", "smiles": "O + O[Si](O)(O)CCl >> CCl + O[Si](O)(O)O", "free_energy_at_25_C_kJ_per_mol": {"ωB97M-V": -112.2, "PBE0-D3(BJ)": -107.1, "r²SCAN-D4": -115.6, "LC-ωPBE-D3(BJ)": -108.2, "CCSD(T)": -112.6, "ωB97M-V in C-PCM": -118.2}, "energy_without_thermal_terms_by_ωB97M-V_kJ_per_mol": -100.8}, "other_saddles_or_held_points": {"about": "These are the structures' own B3LYP-D4 energies, with no thermal terms, above the reactants' complex. None is on the paths above.", "list": [{"between": ["the reactants' complex", "an adduct"], "is_a_saddle": true, "energy_kJ_per_mol": 121.4, "changing_bonds_ang": ["Si–O 1.93", "Si–O 2.13"]}, {"between": ["the reactants' complex", "the products' complex"], "is_a_saddle": true, "energy_kJ_per_mol": 190.9, "changing_bonds_ang": ["Si–C 2.49", "C–H 1.64", "O–H 1.08", "O–H 1.06", "O–H 1.45"]}]}, "starts_in_the_search": 9165, "series": ["Si(OH)₃ bound to an organic group, in which what changes is the group that leaves", "Si(OH)₃–CH₂Cl with each etchant"], "structures_ang": {"the separate cluster": ["O 1.268 0.810 -1.209", "Si 0.463 0.062 0.006", "O 0.929 -1.512 -0.029", "O 0.839 0.818 1.407", "C -1.383 0.252 -0.204", "Cl -2.300 -0.681 1.063", "H 1.283 0.409 -2.092", "H 0.562 -2.136 0.615", "H 1.751 0.803 1.734", "H -1.716 -0.127 -1.179", "H -1.695 1.302 -0.113"], "the reactants' complex": ["O 0.547 -0.339 1.437", "Si -0.800 -0.982 0.759", "O -2.170 -0.246 1.255", "O -0.719 -0.892 -0.878", "C -0.972 -2.750 1.354", "Cl 0.404 -3.786 0.759", "O -2.176 2.411 0.898", "O -0.080 2.870 -0.792", "O 2.004 1.109 -0.335", "O 1.760 -0.995 -2.083", "H 0.681 2.255 -0.664", "H -2.217 0.745 1.152", "H 0.152 -0.990 -1.328", "H -0.962 -2.816 2.451", "H -1.896 -3.216 0.987", "H -1.974 2.888 1.718", "H -1.406 2.591 0.299", "H -0.365 2.726 -1.708", "H 1.132 0.229 0.878", "H 2.901 1.435 -0.164", "H 2.087 0.417 -1.033", "H 1.782 -0.870 -3.046", "H 2.285 -1.794 -1.916"], "saddle 1": ["O 0.821 -2.202 -0.849", "Si 0.949 -0.999 0.283", "O 1.841 -1.884 1.408", "O -0.425 -0.618 1.155", "C 2.018 0.512 -0.087", "Cl 3.108 0.974 1.302", "O -0.936 2.034 1.785", "O -0.249 -0.003 -1.409", "O -1.047 2.579 -0.893", "O -2.500 -1.554 -1.830", "H 1.248 -3.028 -0.578", "H 2.222 -1.390 2.149", "H -0.496 -1.101 1.994", "H 2.675 0.324 -0.947", "H 1.424 1.407 -0.295", "H -0.735 1.084 1.619", "H -0.136 2.390 2.202", "H -0.582 0.913 -1.244", "H -1.051 -0.550 -1.585", "H -1.964 2.777 -1.139", "H -1.054 2.505 0.093", "H -2.240 -2.425 -2.170", "H -2.891 -1.744 -0.963"], "intermediate 1": ["O -1.760 -0.265 2.493", "Si -0.530 -0.411 1.307", "O -1.219 0.580 0.131", "O 0.648 0.235 2.300", "C -0.607 -2.272 0.934", "Cl -2.202 -3.074 1.315", "O -0.032 1.863 -1.951", "O 1.055 -0.513 0.042", "O 0.464 -0.787 -2.578", "O 2.253 1.863 -0.413", "H -2.547 -0.810 2.353", "H -2.075 0.944 0.402", "H 0.307 0.464 3.176", "H 0.152 -2.811 1.519", "H -0.429 -2.484 -0.127", "H 0.298 0.181 -2.639", "H -0.557 1.483 -1.201", "H -0.579 2.560 -2.342", "H 1.573 0.337 0.001", "H 1.247 -0.948 -3.127", "H 0.842 -0.721 -0.908", "H 1.500 2.091 -1.007", "H 2.198 2.496 0.320"], "saddle 2": ["O 0.810 -1.157 -0.417", "Si 0.929 0.049 0.701", "O 0.205 1.474 0.272", "O 2.344 0.154 1.527", "C 2.477 1.275 -1.325", "Cl 2.314 0.100 -2.796", "O -0.100 -0.589 1.861", "O -2.505 1.419 -0.104", "O -2.539 -0.899 0.955", "O -1.629 -2.363 -0.927", "H 1.237 -0.962 -1.280", "H 0.863 1.752 -0.441", "H 3.054 0.590 1.031", "H 3.533 1.135 -1.035", "H 2.439 2.262 -1.821", "H -1.660 -0.818 1.452", "H -0.031 -0.234 2.760", "H -2.933 2.116 0.417", "H -1.530 1.566 -0.001", "H -2.658 0.037 0.527", "H -2.306 -1.545 0.183", "H -0.700 -2.049 -0.804", "H -1.613 -3.314 -0.734"], "the products' complex": ["O 2.227 1.186 0.930", "Si 0.811 1.683 0.307", "O 0.836 3.308 0.127", "O 0.645 0.886 -1.136", "C -2.939 0.011 -1.092", "Cl -2.383 1.288 -2.252", "O -1.051 -1.186 1.625", "O 0.491 -1.865 -0.577", "O -0.486 1.430 1.257", "O 2.690 -1.464 1.035", "H 1.554 3.709 -0.384", "H -0.564 -1.578 0.864", "H -0.168 1.074 -1.641", "H -2.189 -0.786 -1.089", "H -3.908 -0.356 -1.447", "H -0.613 -1.540 2.413", "H -3.024 0.475 -0.104", "H 0.329 -2.498 -1.293", "H 2.435 0.212 0.973", "H 3.526 -1.714 0.612", "H -0.732 0.484 1.442", "H 1.985 -1.781 0.423", "H 0.528 -0.976 -0.992"], "saddle 3": ["O 1.445 -0.745 0.404", "Si 0.820 0.850 0.363", "O -0.559 1.152 -0.608", "O 1.462 2.047 1.379", "C 2.084 1.464 -1.002", "Cl 2.000 0.515 -2.582", "O -0.349 0.350 1.644", "O -0.199 -2.690 -0.642", "O -2.623 -0.672 1.368", "O -2.166 -0.942 -0.981", "H 2.243 -0.869 -0.131", "H -0.353 1.565 -1.459", "H 1.014 2.126 2.233", "H 3.130 1.373 -0.676", "H 1.913 2.509 -1.293", "H -1.697 -0.208 1.546", "H 0.084 -0.105 2.380", "H 0.245 -3.015 -1.441", "H 0.428 -2.033 -0.246", "H -3.317 -0.012 1.529", "H -2.518 -0.856 0.195", "H -1.492 -1.686 -0.971", "H -1.595 -0.120 -1.009"], "intermediate 2": ["O 1.528 -0.757 0.339", "Si 0.846 0.819 0.343", "O -0.539 1.084 -0.658", "O 1.442 2.031 1.370", "C 2.087 1.505 -1.010", "Cl 2.047 0.579 -2.605", "O -0.312 0.261 1.574", "O -0.216 -2.653 -0.565", "O -2.798 -0.612 1.484", "O -2.079 -0.933 -0.938", "H 2.312 -0.853 -0.222", "H -0.341 1.498 -1.511", "H 0.991 2.077 2.226", "H 3.134 1.450 -0.680", "H 1.877 2.547 -1.286", "H -1.884 -0.210 1.605", "H 0.121 -0.211 2.299", "H 0.161 -3.038 -1.372", "H 0.474 -2.024 -0.223", "H -3.429 0.110 1.625", "H -2.537 -0.886 -0.017", "H -1.395 -1.699 -0.862", "H -1.489 -0.085 -0.916"], "saddle 4": ["O 1.163 -0.914 -0.613", "Si 0.917 -0.135 0.825", "O -0.181 1.113 0.744", "O 2.245 0.046 1.775", "C 2.130 1.998 -0.531", "Cl 2.476 1.332 -2.262", "O 0.008 -1.236 1.682", "O -2.736 -1.301 1.577", "O -1.250 -1.146 -2.062", "O -2.425 0.351 -0.340", "H 1.671 -0.396 -1.275", "H 0.390 1.763 0.229", "H 2.873 0.704 1.439", "H 3.149 2.122 -0.123", "H 1.780 3.025 -0.748", "H -0.359 -1.159 -1.640", "H 0.420 -2.085 1.902", "H -1.759 -1.395 1.700", "H -3.053 -2.181 1.318", "H -2.051 -0.221 -1.111", "H -1.114 -0.750 -2.937", "H -2.698 -0.327 0.392", "H -1.598 0.790 0.058"]}, "run_times": ["search by a learned potential (OrbMol-v2) plus a model of solvation, 3 runs (11 to 23 atoms): 54 to 1,833 s each on 16 vCPUs (AMD EPYC).", "convergence of saddles, with the descents to their ends, by B3LYP-D4 in C-PCM water, in PySCF, 8 runs (23 atoms): 53 to 706 s each on 8 vCPUs (AMD EPYC, Intel Xeon).", "relaxation of the lowest candidates by B3LYP-D4 in C-PCM water, in PySCF, 4 runs (23 atoms): 271 to 408 s each on 8 vCPUs (AMD EPYC, Intel Xeon).", "vibrations by B3LYP-D4 in C-PCM water, in PySCF, 8 runs (23 atoms): 408 to 891 s each on 16 vCPUs (AMD EPYC, Intel Xeon).", "def2-TZVPD single points in PySCF, in four functionals in SMD water, and in ωB97M-V also in C-PCM and a vacuum, 14 runs (3 to 23 atoms): 18 to 1,074 s each on 4 vCPUs (AMD EPYC, Intel Xeon).", "relaxation of the lowest candidates by B3LYP-D4 in C-PCM water, in PySCF, 5 runs (3 to 12 atoms): 17 to 133 s each on 4 vCPUs (AMD EPYC).", "vibrations by B3LYP-D4 in C-PCM water, in PySCF, 5 runs (3 to 12 atoms): 7 to 235 s each on 4 vCPUs (AMD EPYC, Intel Xeon).", "search by a learned potential (OrbMol-v2) plus a model of solvation, 3 runs (3 to 9 atoms): 10 to 208 s each on 4 vCPUs (AMD EPYC)."]}